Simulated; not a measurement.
{"material": "amorphous Hf₀.₉Mg₀.₁O₁.₉ on Ge", "family": "amorphous insulators on silicon, germanium and other cubic channels", "design": {"channel": "Ge", "host": "Hf", "guest": "Mg", "share": 0.1, "nitrogen": 0}, "what": "one cell of amorphous Hf₀.₉Mg₀.₁O₁.₉", "formula": "Hf32Mg4O68", "method": "Quenched from the melt with the learned potential PET-MAD, which also gave the vibrations, and relaxed with its cell in r²SCAN (our DFT code). The gap with vibrations is from one snapshot, so its difference from the gap at rest is noisy. A gap is at Γ. It passes over one filled level for every 20 anions, and up to as many empty ones that are spread over fewer than ten atoms. The optical permittivity is from r²SCAN in VASP.", "check_against_measurements": {"summary": "This method failed its check, against internal photoemission from one group on 12 channels and photoemission from seven groups on silicon. Between channels, a change in the insulator's conduction edge over the channel's valence edge was 0.68 eV off (root mean square), where 0.5 was allowed and predicting no change gives 0.70. A change of insulator was 0.69 eV off for electrons, against 0.64, and 0.87 for holes, against 0.92. Without silica, both were about twice as far off as predicting no change. Against internal photoemission, the conduction edges of insulators other than silica lay 0.5 eV too low on silicon, on average, and 0.5 eV too high on germanium. Barriers for holes were 0.7 eV too high on average, and Al₂O₃'s and HfO₂'s on silicon 0.9 to 2.3 eV too high. Nine of the alloy channels weren't compared, SiGe among them. The channel's gap, which the barrier for electrons subtracts, is unchecked, as are the density, the permittivity and the bonds.", "properties": {}}, "caveats": ["By our own rule, a cell is partly crystallised if its cations' strongest Bragg peak is over half a perfect crystal's. Glassy ones have 0.15 to 0.4 of it, and some lie between.", "The hybrid's gaps of these glasses can miss those of real films by about 2 eV either way. Silica's is 9.9 eV against a measured 8.9 (Afanas'ev and Stesmans, 2000)."], "quench_ps": 14.1, "partly_crystallised": false, "density_g_cm3": 8.586, "optical_permittivity_zz": 4.059, "gap_ev": {"r2scan": 4.599, "hse06": 5.669, "dielectric_dependent_pbe0": 6.385, "dielectric_dependent_pbe0_with_vibrations": 5.929}, "cations": {"Hf": {"anions_around": 6.438, "median_bond_angstrom": 2.102}, "Mg": {"anions_around": 5.0, "median_bond_angstrom": 2.081}}, "largest_force_left_ev_angstrom": 0.033, "structure_from_learned_potential": {"lattice_angstrom": [[11.014, 0.0, 0.0], [0.0, 11.014, 0.0], [0.0, 0.0, 11.014]], "sites_fractional": [["O", 0.6614, 0.2386, 0.3074], ["Hf", 0.2074, 0.3035, 0.7626], ["Hf", 0.0605, 0.4507, 0.5253], ["O", 0.0409, 0.1453, 0.9169], ["Hf", 0.5415, 0.7588, 0.2614], ["O", 0.0969, 0.3755, 0.8886], ["O", 0.0333, 0.6397, 0.5739], ["Hf", 0.4885, 0.4166, 0.5705], ["O", 0.5689, 0.801, 0.4424], ["O", 0.3867, 0.6537, 0.2119], ["Hf", 0.8523, 0.9792, 0.2575], ["O", 0.6004, 0.0541, 0.9183], ["O", 0.498, 0.0665, 0.6997], ["O", 0.5432, 0.8534, 0.1057], ["Mg", 0.6054, 0.4376, 0.2828], ["Hf", 0.7494, 0.8638, 0.0335], ["O", 0.8008, 0.2621, 0.0916], ["O", 0.894, 0.4568, 0.6013], ["Hf", 0.2459, 0.8948, 0.4099], ["O", 0.1059, 0.8542, 0.5452], ["O", 0.2495, 0.8284, 0.0549], ["Hf", 0.6389, 0.1767, 0.0642], ["O", 0.1912, 0.4689, 0.6658], ["O", 0.3669, 0.9211, 0.5512], ["O", 0.481, 0.581, 0.4776], ["O", 0.8053, 0.9532, 0.8687], ["O", 0.6371, 0.3178, 0.5965], ["O", 0.9274, 0.9055, 0.1063], ["O", 0.4516, 0.5664, 0.6963], ["O", 0.1481, 0.6495, 0.8773], ["Hf", 0.2847, 0.5699, 0.7845], ["Hf", 0.6378, 0.93, 0.7663], ["Hf", 0.2053, 0.2446, 0.1038], ["O", 0.2063, 0.0562, 0.0956], ["O", 0.092, 0.278, 0.5945], ["O", 0.3799, 0.9053, 0.2816], ["O", 0.4834, 0.1407, 0.4515], ["Hf", 0.7327, 0.8652, 0.4949], ["O", 0.5477, 0.2749, 0.9232], ["Hf", 0.841, 0.6317, 0.6446], ["O", 0.9584, 0.1188, 0.2987], ["O", 0.7061, 0.0112, 0.3765], ["O", 0.2834, 0.2411, 0.2601], ["O", 0.9625, 0.6188, 0.2949], ["O", 0.1721, 0.5121, 0.3771], ["Hf", 0.5801, 0.64, 0.8225], ["Hf", 0.192, 0.0313, 0.9109], ["O", 0.8432, 0.2214, 0.4671], ["Mg", 0.7789, 0.3768, 0.7178], ["Hf", 0.4468, 0.1372, 0.8533], ["Hf", 0.8063, 0.611, 0.1961], ["O", 0.2007, 0.0782, 0.4647], ["Hf", 0.4291, 0.7353, 0.5695], ["Hf", 0.0777, 0.4816, 0.2191], ["O", 0.2861, 0.2128, 0.9384], ["Hf", 0.8528, 0.2858, 0.2822], ["O", 0.5159, 0.7986, 0.7213], ["O", 0.2532, 0.1148, 0.7432], ["Hf", 0.972, 0.601, 0.9415], ["Mg", 0.3401, 0.5654, 0.3643], ["O", 0.3708, 0.9845, 0.9196], ["O", 0.7285, 0.0289, 0.1248], ["O", 0.8412, 0.2308, 0.8193], ["O", 0.9253, 0.4873, 0.0915], ["Hf", 0.0012, 0.7478, 0.4234], ["Hf", 0.0221, 0.1467, 0.4858], ["O", 0.7439, 0.7976, 0.2281], ["O", 0.0958, 0.6443, 0.1056], ["Hf", 0.1001, 0.7762, 0.7081], ["O", 0.3972, 0.6129, 0.9364], ["O", 0.1079, 0.8381, 0.3016], ["Hf", 0.4571, 0.2258, 0.2914], ["Hf", 0.6745, 0.1576, 0.4899], ["O", 0.0404, 0.3038, 0.1362], ["Hf", 0.4636, 0.4245, 0.9915], ["Hf", 0.2761, 0.6482, 0.07], ["Hf", 0.3878, 0.9507, 0.1074], ["O", 0.9017, 0.9008, 0.4181], ["O", 0.5222, 0.3442, 0.1474], ["O", 0.8386, 0.6947, 0.028], ["O", 0.9418, 0.7013, 0.7829], ["Hf", 0.9226, 0.0674, 0.7975], ["O", 0.3655, 0.2905, 0.6268], ["O", 0.6929, 0.5498, 0.7126], ["Hf", 0.9345, 0.321, 0.9622], ["O", 0.2981, 0.7246, 0.4405], ["O", 0.4775, 0.1122, 0.1394], ["O", 0.6212, 0.6024, 0.2211], ["O", 0.4631, 0.385, 0.3864], ["Hf", 0.3534, 0.0996, 0.579], ["O", 0.2482, 0.4519, 0.1091], ["O", 0.3471, 0.4029, 0.8424], ["O", 0.9653, 0.0592, 0.6262], ["O", 0.7806, 0.4505, 0.2857], ["O", 0.0028, 0.3641, 0.3632], ["O", 0.7083, 0.0189, 0.6125], ["O", 0.0774, 0.9236, 0.8186], ["Mg", 0.0846, 0.8327, 0.1303], ["O", 0.6495, 0.7872, 0.9008], ["O", 0.6057, 0.5145, 0.95], ["O", 0.877, 0.4664, 0.8641], ["O", 0.7455, 0.8011, 0.6675], ["O", 0.2738, 0.7272, 0.6894], ["O", 0.8206, 0.6967, 0.4749]]}, "structure_after_r2scan": {"lattice_angstrom": [[11.085, 0.272, -0.098], [0.272, 11.282, -0.03], [-0.098, -0.03, 10.673]], "sites_fractional": [["O", 0.6544, 0.2422, 0.2921], ["Hf", 0.2082, 0.3004, 0.7791], ["Hf", 0.0625, 0.4461, 0.5361], ["O", 0.0575, 0.1128, 0.9299], ["Hf", 0.4921, 0.7481, 0.2651], ["O", 0.0924, 0.3304, 0.9199], ["O", 0.0321, 0.6365, 0.5756], ["Hf", 0.4853, 0.3882, 0.5917], ["O", 0.5622, 0.7879, 0.442], ["O", 0.3752, 0.6345, 0.1913], ["Hf", 0.8724, 0.9726, 0.2599], ["O", 0.6031, 0.054, 0.9249], ["O", 0.494, 0.0468, 0.6934], ["O", 0.546, 0.8484, 0.1245], ["Mg", 0.6098, 0.4476, 0.2739], ["Hf", 0.7612, 0.8734, 0.0312], ["O", 0.788, 0.2713, 0.0881], ["O", 0.8919, 0.4614, 0.5936], ["Hf", 0.2303, 0.9008, 0.3984], ["O", 0.1227, 0.83, 0.5339], ["O", 0.2627, 0.8373, 0.0247], ["Hf", 0.6395, 0.1742, 0.0763], ["O", 0.1996, 0.4556, 0.6704], ["O", 0.3568, 0.9229, 0.544], ["O", 0.4063, 0.5659, 0.5699], ["O", 0.8048, 0.9561, 0.8575], ["O", 0.6444, 0.31, 0.6002], ["O", 0.9328, 0.922, 0.0863], ["O", 0.4948, 0.4753, 0.7616], ["O", 0.1592, 0.6288, 0.8557], ["Hf", 0.3173, 0.5602, 0.7561], ["Hf", 0.6397, 0.9232, 0.7582], ["Hf", 0.17, 0.2184, 0.074], ["O", 0.2131, 0.0438, 0.0925], ["O", 0.096, 0.2771, 0.6116], ["O", 0.3618, 0.9107, 0.2697], ["O", 0.4674, 0.1738, 0.4517], ["Hf", 0.7286, 0.8617, 0.4755], ["O", 0.5529, 0.2722, 0.9228], ["Hf", 0.842, 0.6355, 0.6429], ["O", 0.9629, 0.1161, 0.3014], ["O", 0.7097, 0.0123, 0.3636], ["O", 0.2651, 0.2689, 0.2261], ["O", 0.9779, 0.6125, 0.2925], ["O", 0.1719, 0.4995, 0.3932], ["Hf", 0.5922, 0.6414, 0.8424], ["Hf", 0.207, 0.0032, 0.8938], ["O", 0.8335, 0.2183, 0.4647], ["Mg", 0.7848, 0.3808, 0.7081], ["Hf", 0.4538, 0.14, 0.8461], ["Hf", 0.8076, 0.6223, 0.2069], ["O", 0.1948, 0.0782, 0.4555], ["Hf", 0.4232, 0.7521, 0.568], ["Hf", 0.0744, 0.4612, 0.2314], ["O", 0.2953, 0.2017, 0.9354], ["Hf", 0.8518, 0.2834, 0.2798], ["O", 0.5237, 0.782, 0.7185], ["O", 0.2457, 0.1046, 0.7346], ["Hf", 0.9745, 0.6176, 0.9471], ["Mg", 0.3318, 0.5553, 0.3737], ["O", 0.3891, 0.9856, 0.9104], ["O", 0.7371, 0.0321, 0.13], ["O", 0.8513, 0.2365, 0.8238], ["O", 0.9319, 0.4999, 0.0911], ["Hf", 0.9987, 0.7467, 0.4179], ["Hf", 0.0201, 0.1607, 0.4885], ["O", 0.7878, 0.8055, 0.2403], ["O", 0.0823, 0.7014, 0.0695], ["Hf", 0.1052, 0.7584, 0.7103], ["O", 0.4085, 0.622, 0.9202], ["O", 0.0863, 0.8563, 0.2912], ["Hf", 0.4347, 0.2584, 0.2788], ["Hf", 0.6703, 0.1527, 0.4755], ["O", 0.0143, 0.2975, 0.1466], ["Hf", 0.48, 0.4318, 0.9702], ["Hf", 0.2579, 0.6519, 0.0407], ["Hf", 0.4041, 0.962, 0.1], ["O", 0.9034, 0.9012, 0.4377], ["O", 0.5036, 0.3664, 0.1462], ["O", 0.8294, 0.6981, 0.0323], ["O", 0.94, 0.71, 0.785], ["Hf", 0.9275, 0.0689, 0.8066], ["O", 0.3836, 0.2667, 0.6777], ["O", 0.7004, 0.5627, 0.7163], ["Hf", 0.9161, 0.3422, 0.9698], ["O", 0.3289, 0.7316, 0.4018], ["O", 0.4761, 0.1219, 0.1514], ["O", 0.625, 0.6205, 0.2487], ["O", 0.4628, 0.4128, 0.3918], ["Hf", 0.3481, 0.0958, 0.5764], ["O", 0.1988, 0.4944, 0.1144], ["O", 0.312, 0.4184, 0.8819], ["O", 0.968, 0.0717, 0.6315], ["O", 0.789, 0.4502, 0.2824], ["O", 0.0092, 0.3407, 0.3835], ["O", 0.6967, 0.0137, 0.5982], ["O", 0.0827, 0.9103, 0.8061], ["Mg", 0.0994, 0.8683, 0.1098], ["O", 0.6547, 0.7951, 0.9027], ["O", 0.6255, 0.5253, 0.979], ["O", 0.8922, 0.477, 0.854], ["O", 0.7458, 0.8024, 0.6546], ["O", 0.2853, 0.7319, 0.6961], ["O", 0.8233, 0.6931, 0.4616]]}, "run_times": ["r²SCAN and HSE06 on the channel's crystal in our DFT code (8 atoms): 44 s on 16 vCPUs (Intel Xeon).", "melt, quench and vibrations of the glass with PET-MAD, 6 runs (104 atoms): 1,799 to 2,653 s each on 4 vCPUs (AMD EPYC).", "r²SCAN relaxation of the glass in our DFT code, 6 runs (104 atoms): 200 to 712 s each on 16 vCPUs (AMD EPYC).", "levels of the glass in our DFT code, once with HSE06 and twice with dielectric-dependent PBE0, 6 runs (104 atoms): 451 to 629 s each on 16 vCPUs (AMD EPYC).", "melt and quench of the insulator on the channel with PET-MAD, 10 runs (226 atoms): 525 to 1,452 s each on 16 vCPUs (AMD EPYC, Intel Xeon).", "r²SCAN relaxation of the stack in our DFT code, 10 runs (226 atoms): 323 to 952 s each on 16 vCPUs (Intel Xeon)."]}